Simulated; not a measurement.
{"formula": "AgFeMo2O8", "space_group": "C2/c", "property": "refractive index and optical absorption", "method": {"name": "r²SCAN+U by independent particles, moved to HSE06's gap, without excitons, local fields, phonons or spin–orbit coupling", "program": "dft", "known_error": "We have no test on magnets, and in our tests on 54 other crystals with direct gaps over 1.2 eV, it missed the refractive index measured below the gap by 3% on average."}, "notes": ["In a magnet one shift for all transitions is crude, and those within an ion's own shell, which colour many such crystals, are missing.", "The onsets share the error of HSE06's gap. In our tests on 44 magnetic insulators of 3d metals, HSE06 missed the measured gap, mostly an edge of absorption, by 0.7 eV on average, and was usually too wide.", "The remaining notes are on the crystal's structure and ground state.", "In our tests on oxides, the gap in r²SCAN with a U missed measured ones by 0.5 eV on average, and was about as often too wide as too narrow.", "r²SCAN+U can choose the wrong magnetic order, or give one to a crystal that really has none."], "values": {"refractive_index_at_long_wavelengths": 2.08, "electronic_permittivity": 4.32, "refractive_index_at_589_nm": 2.16, "refractive_index_at_589_nm_by_polarisation": {"at 29° from a": 2.12, "along b": 2.16, "at 29° from c": 2.2}, "birefringence_at_long_wavelengths": 0.061, "birefringence_at_589_nm": 0.08, "abbe_number": 15, "onset_of_direct_absorption_at_1_per_μm_eV": 2.99, "onset_above_band_gap_eV": 0.1, "onset_of_direct_absorption_at_10_per_μm_eV": 3.74, "direct_absorption_at_589_nm_per_μm": 0, "efficiency_of_an_ideal_solar_cell_0.5_μm_thick_by_direct_absorption_percent": 4.3}, "structure": {"cell": {"a": 9.909, "b": 5.229, "c": 13.75, "beta": 90.06}, "sites": [["Ag", "4e", 0, 0.0773, 0.25], ["Fe", "4a", 0, 0, 0], ["Mo", "8f", 0.1757, 0.4627, 0.8825], ["O", "8f", 0.0723, 0.1779, 0.8807], ["O", "8f", 0.1034, 0.3168, 0.4642], ["O", "8f", 0.156, 0.1125, 0.0792], ["O", "8f", 0.1745, 0.3938, 0.2693]], "relaxed_in": "r²SCAN+U (U = 2.5 eV on Fe and 2.7 eV on Mo)", "starting_structure": "a guess, made by putting other elements into another crystal's structure, and relaxing or resizing it with learned potentials"}, "ground_state": {"method": "r²SCAN+U", "program": "dft", "energy_above_hull_meV_per_atom": 8, "magnetic_order": "antiferromagnetic"}, "notes_on_the_results": {"notes": ["Every transition is moved up by 1.06 eV, which makes the least direct gap 2.90 eV, as in HSE06. That is also its band gap.", "The transition across r²SCAN+U's least direct gap is forbidden or nearly so: its Kane energy 2|p|²/m is under 0.01 eV. The first transition at that point whose mean Kane energy is 1 eV or more lies 1.97 eV higher.", "Some polarisation reaches 1 per μm at 2.97 eV, and at 3.16 eV all of them do, a spread of 0.18 eV. The first polarisation lies along b and the last at 6° from a, 90° apart.", "Up to 10 eV, the mean ε₂, smoothed by 0.1 eV, has 6 peaks, of which the lowest in energy and the most prominent are 0.84 at 3.2 eV, 4.2 at 5.3 eV, 5.2 at 6.6 eV and 4.8 at 8.9 eV.", "Sunlight (AM1.5G) offers 2.5 mA/cm² above the band gap of 2.90 eV, of which a film 500 nm thick on a mirror, with no reflection at its front, absorbs 1.8. With only the radiative loss of a perfect absorber with that gap, a film's efficiency would be 4.3%.", "The remaining notes are on the crystal's structure and ground state.", "The crystal lies 8 meV per atom above another structure of this formula, one from the Materials Project in space group P2/c."]}, "run_times": {"this_property": ["HSE06 single point with band energies (96 atoms, 3 k-points, bands at 1 k-point, spin-polarised): 1.8 min on 32 vCPUs (AMD EPYC).", "r²SCAN+U single point with independent-particle optics (96 atoms, 32 k-points, 16-point k-mesh for the optics, 860 bands, k·p interpolation between the k-points, spin-polarised): 10 min on 16 vCPUs (AMD EPYC).", "r²SCAN+U single point with independent-particle optics (96 atoms, 32 k-points, 1 k-point for the optics, 257 empty bands, spin-polarised): 14 min on 16 vCPUs (AMD EPYC).", "Together these used 7.3 vCPU-hours."]}}